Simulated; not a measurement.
{"material": "amorphous Si₆₃Al₃₇ oxide", "family": "silicate glasses and oxynitrides", "design": {"base": "Si", "second": "Al", "second_percent": 37, "third": null, "third_percent": 0, "fourth": null, "fourth_percent": 0, "nitrogen": 0}, "nominal_atomic_percent": {"Al": 13.14, "O": 64.48, "Si": 22.38}, "method": "One cell of this glass, which learned potentials quenched from the melt and DFT then relaxed. One cell's values scatter about the glass's. Springs kept the hot anions from pairing. So fast a quench leaves more disorder than a real glass has, and the composition may really crystallise or unmix. VASP then calculated the cells in r²SCAN+rVV10 at one k-point, without spin. A cell counts as relaxed if no force is over 0.15 eV/Å. A learned potential proposes how the ions follow a strain or a field, and directions in which it slides are pinned. That can leave one cell's modulus a fifth too high. The moduli are Voigt's averages, an upper bound. Neighbours are counted within 1.32 times the cation's usual distance to its three nearest anions, and their means are over the cations. The mean bond length averages each kind of bond's median. The formation energy is from the elements' crystals and molecules, whose runs had their own cutoff and k-meshes, with no correction. The electrons' responses are plain r²SCAN's. The spectrum is of independent electrons on a finer mesh, with the empty bands raised by HSE06's shift. Tauc's line is fitted where α is 30,000 to 200,000 per cm, and no gap is given where it ends well below the cells' lowest transitions. The index is at 633 nm, from ε∞ in a finite field, with that spectrum's dispersion.", "check_against_measurements": {"summary": "Against measurements on dense films and bulk glasses of oxides and oxynitrides, this method's mean error, and its root-mean-square error in a change, were: density 1% low and 5% (45 cases); Young's modulus 18% low and 21% (29 cases); index 1% high and 3% (34 cases); dielectric constant κ 3% low and 37% (76 cases); Tauc gap 13% low and 23% (31 cases, and 1 with no value). Over amorphous materials of all sorts, they were 1% high and 2% for 50 bond lengths, and 1% high and 13% for 53 coordination numbers. No formation energy or thermal conductivity was compared.", "properties": {"density": {"bar": "met", "least_change_taken_as_resolved": "12%"}, "Young's modulus": {"bar": "missed, with an error in a change of 21% (23% among films), against a bar of 11% and 64% for predicting no change", "least_change_taken_as_resolved": "26%"}, "refractive index": {"bar": "missed, with an error in a change of 4.1% among films, against a bar of 3.5% and 19% for predicting no change", "least_change_taken_as_resolved": "7%"}, "dielectric constant κ": {"bar": "missed, with an error in a change of 37% (45% among films), against a bar of 15% and 90% for predicting no change", "least_change_taken_as_resolved": "45%"}, "Tauc gap": {"bar": "missed, with an error in a change of 23%, against a bar of 9% and 39% for predicting no change", "least_change_taken_as_resolved": "26%"}, "mean bond length": {"bar": "missed, with an error in a change of 2.7% among films, against a bar of 2% and 22% for predicting no change", "least_change_taken_as_resolved": "4%"}, "mean coordination number": {"bar": "missed, with an error in a change of 13% (15% among films), against a bar of 10% and 69% for predicting no change", "least_change_taken_as_resolved": "17%"}}}, "atoms_in_the_cell": {"Al": 14, "O": 67, "Si": 23}, "density_g_per_cm3": 2.297, "youngs_modulus_gpa": 80.498, "mean_coordination": 4.108, "mean_bond_length_angstrom": 1.688, "formation_energy_ev_per_atom": -3.015, "static_dielectric_constant": 4.563, "refractive_index": 1.486, "tauc_gap_ev": 6.591, "bulk_modulus_gpa": 49.379, "shear_modulus_gpa": 32.768, "electronic_dielectric_constant": 2.184, "hse06_gap_between_levels_at_gamma_ev": 5.692, "failures": [], "structure_from_the_learned_potential": {"cubic_cell_side_angstrom": 11.514, "positions_angstrom": {"Al": [[11.191, 1.152, 9.43], [3.178, 9.24, 6.462], [8.835, 5.592, 6.454], [6.005, 10.248, 6.795], [1.312, 5.69, 4.651], [5.915, 5.003, 7.796], [3.826, 0.948, 5.995], [10.465, 3.841, 4.026], [6.787, 7.727, 5.726], [4.096, 2.546, 8.833], [7.26, 0.668, 5.506], [3.92, 8.178, 1.56], [3.044, 11.12, 8.437], [6.501, 2.713, 9.974]], "O": [[6.689, 3.874, 11.211], [10.451, 7.569, 10.434], [6.428, 9.394, 5.018], [10.893, 9.744, 8.921], [6.107, 10.861, 10.962], [7.601, 1.752, 2.234], [9.75, 0.185, 1.935], [6.159, 3.97, 2.301], [1.073, 0.209, 8.682], [5.39, 6.83, 5.312], [10.094, 5.339, 3.255], [2.694, 3.39, 9.202], [6.13, 6.248, 1.04], [6.573, 8.6, 7.325], [3.164, 7.539, 6.631], [8.068, 1.95, 6.594], [7.512, 11.251, 7.167], [0.774, 10.995, 1.424], [8.362, 0.344, 4.246], [6.899, 2.732, 4.588], [11.349, 7.527, 7.942], [0.944, 5.199, 8.463], [8.777, 8.159, 8.577], [3.82, 9.308, 4.753], [5.614, 3.493, 8.648], [2.524, 11.19, 5.887], [0.122, 2.797, 9.311], [5.524, 0.344, 5.703], [9.876, 0.758, 8.279], [9.765, 7.242, 1.416], [9.914, 5.384, 7.74], [10.27, 9.66, 0.463], [8.317, 7.019, 5.751], [4.384, 10.177, 7.448], [0.964, 6.8, 3.342], [5.322, 8.105, 2.796], [7.271, 4.518, 6.663], [9.899, 2.371, 3.378], [7.608, 1.636, 9.231], [9.244, 4.075, 5.374], [0.664, 7.838, 0.851], [3.55, 11.092, 10.078], [6.566, 8.509, 9.939], [10.823, 0.585, 11.028], [0.205, 5.944, 5.935], [5.281, 10.618, 2.913], [4.404, 5.234, 7.081], [0.746, 3.843, 4.424], [7.802, 6.96, 2.943], [2.018, 9.649, 7.883], [3.74, 1.19, 7.764], [5.054, 1.706, 3.11], [7.078, 8.751, 0.977], [2.974, 6.756, 1.545], [2.877, 0.101, 2.939], [8.396, 4.993, 1.319], [6.822, 6.291, 8.519], [2.415, 9.036, 2.294], [4.327, 0.569, 0.891], [0.605, 1.338, 5.113], [0.836, 10.418, 3.983], [3.002, 5.588, 4.882], [4.606, 8.87, 0.189], [3.047, 2.303, 5.208], [0.032, 10.576, 6.442], [1.246, 3.139, 6.942], [5.027, 1.708, 10.22]], "Si": [[10.651, 8.104, 0.412], [8.346, 0.955, 8.008], [10.774, 11.169, 0.79], [10.334, 8.215, 8.967], [1.251, 3.61, 8.529], [4.393, 0.386, 2.463], [0.533, 10.344, 7.973], [11.412, 5.964, 7.506], [4.732, 0.234, 10.891], [3.965, 6.311, 5.959], [0.97, 11.299, 5.339], [8.969, 1.138, 2.959], [6.828, 4.74, 1.017], [6.676, 7.502, 1.93], [6.422, 2.553, 2.984], [1.614, 7.425, 2.064], [7.206, 7.833, 8.642], [1.495, 2.689, 5.429], [5.171, 9.383, 3.964], [7.86, 3.332, 5.756], [6.1, 9.261, 11.261], [1.706, 10.534, 2.63], [9.092, 6.095, 2.295]]}}, "structure_relaxed_by_dft": {"cubic_cell_side_angstrom": 11.486, "positions_angstrom": {"Al": [[11.171, 1.157, 9.396], [3.167, 9.214, 6.442], [8.828, 5.567, 6.442], [5.989, 10.214, 6.767], [1.308, 5.66, 4.632], [5.906, 4.989, 7.783], [3.821, 0.938, 5.974], [10.443, 3.831, 4.02], [6.78, 7.703, 5.693], [4.1, 2.534, 8.813], [7.24, 0.666, 5.486], [3.909, 8.146, 1.543], [3.039, 11.088, 8.407], [6.495, 2.707, 9.96]], "O": [[6.672, 3.864, 11.198], [10.419, 7.529, 10.403], [6.424, 9.365, 4.991], [10.881, 9.723, 8.93], [6.099, 10.857, 10.94], [7.552, 1.755, 2.223], [9.715, 0.196, 1.91], [6.127, 3.988, 2.32], [1.082, 0.221, 8.651], [5.38, 6.806, 5.29], [10.071, 5.342, 3.28], [2.688, 3.363, 9.18], [6.122, 6.252, 1.028], [6.556, 8.569, 7.291], [3.137, 7.511, 6.588], [8.058, 1.935, 6.585], [7.487, 11.216, 7.153], [0.763, 10.958, 1.417], [8.337, 0.334, 4.227], [6.883, 2.714, 4.591], [11.327, 7.519, 7.913], [0.966, 5.199, 8.439], [8.761, 8.155, 8.535], [3.815, 9.289, 4.741], [5.613, 3.481, 8.629], [2.516, 11.154, 5.878], [0.103, 2.81, 9.28], [5.51, 0.331, 5.683], [9.867, 0.748, 8.244], [9.724, 7.228, 1.413], [9.895, 5.375, 7.743], [10.232, 9.635, 0.446], [8.305, 6.988, 5.733], [4.374, 10.147, 7.426], [0.963, 6.79, 3.347], [5.305, 8.093, 2.778], [7.258, 4.507, 6.656], [9.85, 2.378, 3.365], [7.597, 1.622, 9.217], [9.238, 4.057, 5.377], [0.652, 7.825, 0.854], [3.536, 11.064, 10.049], [6.569, 8.51, 9.912], [10.809, 0.588, 10.986], [0.199, 5.912, 5.918], [5.267, 10.605, 2.898], [4.392, 5.217, 7.072], [0.748, 3.828, 4.405], [7.775, 6.959, 2.958], [2.012, 9.618, 7.864], [3.741, 1.186, 7.738], [5.017, 1.719, 3.123], [7.082, 8.752, 0.98], [2.966, 6.726, 1.535], [2.855, 0.104, 2.944], [8.373, 4.977, 1.355], [6.811, 6.273, 8.512], [2.415, 9.01, 2.282], [4.3, 0.583, 0.892], [0.597, 1.328, 5.093], [0.828, 10.365, 3.977], [2.996, 5.537, 4.866], [4.606, 8.858, 0.189], [3.045, 2.29, 5.188], [0.018, 10.543, 6.432], [1.237, 3.129, 6.92], [5.018, 1.709, 10.193]], "Si": [[10.614, 8.08, 0.407], [8.331, 0.94, 7.991], [10.741, 11.142, 0.775], [10.311, 8.198, 8.945], [1.251, 3.603, 8.504], [4.367, 0.4, 2.462], [0.532, 10.317, 7.96], [11.393, 5.953, 7.491], [4.711, 0.24, 10.869], [3.954, 6.28, 5.933], [0.959, 11.258, 5.326], [8.929, 1.139, 2.938], [6.807, 4.738, 1.029], [6.667, 7.5, 1.924], [6.384, 2.562, 2.988], [1.608, 7.4, 2.057], [7.191, 7.82, 8.615], [1.495, 2.677, 5.408], [5.161, 9.368, 3.943], [7.848, 3.319, 5.752], [6.099, 9.256, 11.237], [1.696, 10.501, 2.623], [9.07, 6.092, 2.315]]}}, "run_times": ["melt and quench on the learned potential PET-MAD-S 1.6 (with VASP's single points, to correct its pressure), 5 runs (96 to 104 atoms): 5,794 to 7,646 s each on 4 vCPUs (AMD EPYC).", "r²SCAN+rVV10 relaxation in VASP, 6 runs (96 to 104 atoms): 206 to 444 s each on 16 vCPUs (AMD EPYC, Intel Xeon).", "r²SCAN response to a field in VASP, 4 runs (96 to 104 atoms): 847 to 1,836 s each on 16 vCPUs (AMD EPYC, Intel Xeon).", "r²SCAN+rVV10 force constants in VASP, 4 runs (96 to 104 atoms): 423 to 668 s each on 16 vCPUs (AMD EPYC, Intel Xeon).", "r²SCAN+rVV10 elastic constants in VASP, 6 runs (96 to 104 atoms): 647 to 1,533 s each on 16 vCPUs (AMD EPYC, Intel Xeon).", "HSE06 levels in VASP, 4 runs (96 to 104 atoms): 106 to 157 s each on 16 vCPUs (AMD EPYC, Intel Xeon).", "r²SCAN optical spectrum in VASP, 4 runs (96 to 104 atoms): 312 to 807 s each on 16 vCPUs (AMD EPYC, Intel Xeon).", "r²SCAN response to a field in VASP (again, by damped steps, as the Born charges had missed their sum rule), 2 runs (96 to 101 atoms): 926 to 1,454 s each on 16 vCPUs (AMD EPYC, Intel Xeon).", "melt and quench on the learned potential PET-MAD-S 1.6 (101 atoms): 3,654 s on 4 vCPUs (Intel Xeon)."]}